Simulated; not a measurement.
{"property": "capture of carriers at a defect's level", "host": "Hf₀.₅Zr₀.₅O₂ in hafnia's polar orthorhombic form, with Hf and Zr in alternate (001) planes", "formula": "HfZrO4", "space_group": "Pc", "defect": "La on a site of Zr next to Ti on a site of Hf", "symbol": "La_Zr–Ti_Hf", "level": "(-1/-2)", "series": ["Capture at the levels of La_Zr–Ti_Hf in Hf₀.₅Zr₀.₅O₂ in hafnia's polar orthorhombic form, with Hf and Zr in alternate (001) planes", "Capture at the (-1/-2) level of La_Zr in Hf₀.₅Zr₀.₅O₂ in hafnia's polar orthorhombic form, with Hf and Zr in alternate (001) planes, alone and with a neighbouring defect", "Capture at the (-1/-2) level of Ti_Hf in Hf₀.₅Zr₀.₅O₂ in hafnia's polar orthorhombic form, with Hf and Zr in alternate (001) planes, alone and with a neighbouring defect"], "method": "Every value is calculated by DFT, and not measured, in our plane-wave PAW DFT code. Each is under its method's name: the screened hybrid HSE06; DD-r²SCAN, which is r²SCAN with a share of 1/ε∞ = 0.205 of unscreened exact exchange; the middle-range hybrid HISS; or plain r²SCAN, whose gap is too narrow. The cell has 144 sites, on r²SCAN's lattice, with one mean-value k-point and smooth cutoffs centred on 510 eV (HSE06 and HISS) and 540 eV (DD-r²SCAN and r²SCAN). Each charge's start came from a search of many sites, shapes and spins in r²SCAN and HSE06, on an earlier build. HSE06 relaxed those starts. To find two states that a downhill path joins, one charge's structure is then given the other charge and relaxed. Each method relaxed both states at those spins, and followed each along the line through the minima, with closed shells kept unpolarised. Lower electronic states were searched for at both minima's structures, and not at the other points. The points take a looser SCF tolerance than the default, which moved a test's energy by under 0.2 meV. Where the carrier leaves its orbital on the defect, the difference of the two curves is extended as a straight line. Levels have Kumagai and Oba's correction (Phys. Rev. B 89, 195205), and count from that method's own band edges. The ions beyond the cell are added, as a second vibration that a point charge displaces, to the relaxation energies, Huang–Rhys factors, light, barriers and cross-sections. Cross-sections follow Alkauskas, Yan and Van de Walle (Phys. Rev. B 90, 075202), on each method's anharmonic curves. All take HSE06's electron–phonon coupling with the bands within 26 meV of the edge, uncorrected for the cell's charge, and a point charge's Sommerfeld factor at HSE06's harmonic mean mass. That analysis is by our own code. There is no spin–orbit coupling, dispersion term, vibrational entropy or narrowing of the gap by vibrations.", "lab_check": {"result": "This kind missed most of the marks that were set before it was compared with measurements. Only its levels passed. The figures are HSE06's, mostly for Si, Ge and GaN, and no gate oxide or silicon nitride was checked.", "levels": "Passed in HSE06 and DD-r²SCAN, and missed in the other two. 55 of 57 were found, and missed by 0.13 eV on average (10% of the gap), and by up to 0.67. DD-r²SCAN's missed by 0.13, HISS's by 0.18 and r²SCAN's by 0.28. Differences within a host missed by 0.14 eV, which is 90% of their mean size, though those over 0.2 eV had the right sign in 93% of pairs. The only three in oxides (Ga₂O₃ and ZnO) were all about 0.4 eV too shallow (34 to 71% of their depth). HSE06's gaps of GaN and AlN are 8% too narrow, and the other hybrids' 5 to 16% too wide. Oxides' gaps may be further off.", "relaxation_energies": "Missed. 20 were too large by 0.17 eV on average (53% of the measured mean), as an offset and not a factor, and the other hybrids' were larger still. In GaN about 0.07 eV of that comes from how the measured ones are defined. Changes within a host were good to 28%, and those over 0.1 eV had the right sign in 96% of pairs. Ten phonon energies were 37% too low, largely as they leave out the ions beyond the cell.", "light": "Missed. All 16 energies were too low, by 0.45 eV on average (17%; DD-r²SCAN's missed by 12% and HISS's by 11%) and by up to 1.3 in ZnO, though changes over 0.2 eV within a host all had the right sign. Ten widths in GaN were within 11% on average, but their order was unreliable.", "cross_sections": "Missed badly. 30 of 44 got a value. The 16 that release under three times their relaxation energy were off by a median factor of 10, and by up to 10⁵. The other 14 were off by a median factor of about 6,000, and by up to 10¹⁰ or more, nearly all too low, as were all 7 at attractive centres.", "barriers": "Missed. The cross-sections' own had a value for only 11, which missed by 0.02 eV on average, or as much as their size. Of the 16 classical barriers on the curves, 8 were under 0.1 eV, and the rest were 0.12 to 2.3 eV. So a high barrier or a small cross-section here doesn't show that the real capture is slow."}, "known_error": "A random sample, of 69 levels of 25 defects, was repeated in HSE06 in a cell about twice as large, at one k-point. In gaps over 2 eV the levels moved by 0.3% of the gap on average, the relaxation energies by 1.5% of their mean and the barriers by 5% of theirs. In narrower gaps those were 1.3%, 7% and 27%, the last mostly in a few cases. Cross-sections typically moved under twofold, but at worst by over 10⁵ (in Ge). By the later, fuller set of those repeats, about one in nine distances between the minima, and one in seven Huang–Rhys factors, moved by 10% or more. Searching 26 crossings in all coordinates changed their barriers by about 20% of their mean, and lowered 5 by over 0.1 eV. In a small cell, VASP's HSE06 repeated 172 sums of the two relaxation energies to 0.3% of their mean in the wider gaps, and to 0.5% in the narrower. In one more it ended in another electronic state, and was 55% higher. A barrier that rests on an extended curve is rough. Searching 61 defects again, with three times the random moves, found a lower state at 7 of their 183 stable charges (4%).", "definitions": "Q is the mass-weighted distance along the straight line from the higher charge's minimum (x = 0) to the lower's (x = 1). A charge's relaxation energy is its energy at the other's structure above its own minimum. Its phonon energy is from the cell's curvature along Q about that minimum, and its Huang–Rhys factor counts the phonons in its relaxation. A barrier on the curves is the least classical energy at which the two states meet, with the carrier at its band's edge. Tunnelling or a crossing off the line can make a real activation energy far lower, and a repulsive centre's field adds to it. Marcus's is (released − λ)²/4λ, for the mean relaxation energy λ, where the two are within twofold. A capture is inverted if it releases more than the final charge's relaxation energy. Light's energies are vertical ones, between the level and that band's edge. They're given where they lie in the gap and both charges keep the carrier on the defect, and don't show that it glows. A width is at half height, for a Gaussian. It takes one vibration along the line for all those in the cell, and so is narrower than they would give wherever soft and stiff ones both take part. A cross-section is for direct capture by many phonons alone, into one final structure, and is the coefficient over √(3kT/m), with the density-of-states mass. It leaves out capture through excited or hydrogen-like states, other vibrations, Auger capture and light, so a real one can be far larger. The carrier is taken to be in its band, though many oxides trap holes by themselves. A host's atom between the sites, with an empty site beside it, has sometimes just swung aside by about 1 Å, with its bonds whole. A small v is a vacancy.", "notes_with_values_in_HSE06_unless_they_name_another_method": ["In this host HSE06 traps a hole with no defect, about 0.35 eV from its band's edge. So a defect binds one only by as much as its level is deeper than that."], "band_gap_eV": {"HSE06": 5.62, "DD-r²SCAN": 6.33, "HISS": 6.49, "r²SCAN": 4.47}, "level_above_valence_band_eV": {"HSE06": 3.9, "DD-r²SCAN": 4.17, "HISS": 4.11, "r²SCAN": 3.42}, "distance_between_the_minima_u½Å": {"HSE06": 1.89, "DD-r²SCAN": 1.88, "HISS": 1.9, "r²SCAN": 1.75}, "longest_move_of_an_atom_Å": {"HSE06": 0.15, "DD-r²SCAN": 0.15, "HISS": 0.15, "r²SCAN": 0.14}, "part_of_each_relaxation_energy_from_ions_beyond_the_cell_eV": 0.29, "states": [{"charge": -1, "net_spin_μB": 0, "structure_in_HSE06": "One Ti lies on a 7-fold site of Hf, with 7 O at 1.80 to 2.62 Å. One La lies on a 7-fold site of Zr, with 8 O at 2.21 to 2.91 Å. Those two atoms are 3.61 Å apart.", "relaxation_energy_eV": {"HSE06": 1.05, "DD-r²SCAN": 1.08, "HISS": 1.17, "r²SCAN": 0.9}, "phonon_energy_meV": {"HSE06": 45, "DD-r²SCAN": 46, "HISS": 48, "r²SCAN": 43}, "Huang_Rhys_factor": {"HSE06": 21.0, "DD-r²SCAN": 21.0, "HISS": 22.0, "r²SCAN": 18.0}}, {"charge": -2, "net_spin_μB": 1, "structure_in_HSE06": "One Ti lies on a 7-fold site of Hf, with 7 O at 1.92 to 2.48 Å. One La lies on a 7-fold site of Zr, with 8 O at 2.21 to 2.84 Å. Those two atoms are 3.58 Å apart.", "relaxation_energy_eV": {"HSE06": 1.09, "DD-r²SCAN": 1.13, "HISS": 1.24, "r²SCAN": 0.87}, "phonon_energy_meV": {"HSE06": 43, "DD-r²SCAN": 44, "HISS": 46, "r²SCAN": 41}, "Huang_Rhys_factor": {"HSE06": 22.0, "DD-r²SCAN": 23.0, "HISS": 24.0, "r²SCAN": 18.0}}], "electron_capture": {"reaction": "La_Zr–Ti_Hf(-1) + e⁻ → La_Zr–Ti_Hf(-2)", "centre": "repulsive", "energy_released_eV": {"HSE06": 1.72, "DD-r²SCAN": 2.16, "HISS": 2.38, "r²SCAN": 1.04}, "barrier_rests_on_an_extended_curve_in": "DD-r²SCAN and r²SCAN", "barrier_on_the_curves_eV": {"HSE06": 0.09, "r²SCAN": 0.01}, "Marcus's_barrier_eV": {"HSE06": 0.1, "DD-r²SCAN": 0.25, "HISS": 0.29, "r²SCAN": 0.01}, "emitted_light_eV": {"HSE06": 0.63, "DD-r²SCAN": 1.03, "HISS": 1.15, "r²SCAN": 0.17}, "its_width_at_0_K_eV": {"DD-r²SCAN": 0.59, "HISS": 0.62}, "absorbed_light_that_frees_the_carrier_eV": {"HSE06": 2.77, "DD-r²SCAN": 3.24, "HISS": 3.55, "r²SCAN": 1.95}, "direct_multiphonon_cross_section_at_300_K_cm²": {"HSE06": 2.1e-18, "DD-r²SCAN": 8.3e-20, "HISS": 5.1e-20, "r²SCAN": 1.4e-17}, "its_range_among_the_hybrids_in_decades": 1.6, "in_HSE06": {"coupling_eV_per_u½Å": 0.011, "coupling_taken_at": "La_Zr–Ti_Hf(-2)", "Sommerfeld_factor_at_300_K": 0.015, "coefficient_at_300_K_cm³_per_s": 1.8e-11, "cross_section_cm²": {"150 K": 4.3e-19, "450 K": 5.2e-18}, "its_activation_energy_near_300_K_eV": 0.06}}, "hole_capture": {"reaction": "La_Zr–Ti_Hf(-2) + h⁺ → La_Zr–Ti_Hf(-1)", "centre": "attractive", "energy_released_eV": {"HSE06": 3.9, "DD-r²SCAN": 4.17, "HISS": 4.11, "r²SCAN": 3.42}, "barrier_on_the_curves_eV": {"DD-r²SCAN": "over 2.5"}, "Marcus's_barrier_eV": {"HSE06": 1.86, "DD-r²SCAN": 2.13, "HISS": 1.76, "r²SCAN": 1.81}, "emitted_light_eV": {"HSE06": 2.84, "DD-r²SCAN": 3.09, "HISS": 2.94, "r²SCAN": 2.52}, "its_width_at_0_K_eV": {"HSE06": 0.54, "DD-r²SCAN": 0.55, "HISS": 0.57, "r²SCAN": 0.51}, "absorbed_light_that_frees_the_carrier_eV": {"HSE06": 4.99, "DD-r²SCAN": 5.3, "HISS": 5.35, "r²SCAN": 4.29}, "doubts_on_the_cross_section": "In HSE06 the capture releases over three times its relaxation energy, where one vibration gives far too little, and other routes usually take over. An attractive centre often captures much faster through its hydrogen-like states.", "direct_multiphonon_cross_section_at_300_K_cm²": {"HSE06": "under 1e-24", "DD-r²SCAN": "under 1e-24", "HISS": "under 1e-24", "r²SCAN": "under 1e-24"}, "in_HSE06": {"coupling_eV_per_u½Å": 0.025, "coupling_taken_at": "La_Zr–Ti_Hf(-1)", "Sommerfeld_factor_at_300_K": 18.0}}, "agreement_between_methods": {"the_level_lies": {"in the gap's upper half": "HSE06, DD-r²SCAN, HISS and r²SCAN"}, "the_lower_barrier_on_the_curves_is": {"the electron's": "HSE06, DD-r²SCAN, HISS and r²SCAN"}, "the_electron's_capture_is": {"inverted": "HSE06, DD-r²SCAN, HISS and r²SCAN"}, "the_hole's_capture_is": {"inverted": "HSE06, DD-r²SCAN, HISS and r²SCAN"}, "range_of_λ_among_the_hybrids_as_percent_of_its_mean": 12}, "atoms_in_HSE06": {"orbital_that_takes_the_carrier": "By Löwdin's projections at x = 0.5 and one k-point, which can make like atoms differ, it has 84% on Ti1 (mostly d), and 1% on the half of the atoms that is furthest from the defect.", "bonds_and_near_distances_that_change_most_Å_from_-1_to_-2": ["O2–Ti1 1.921 → 2.096", "O13–Ti1 2.618 → 2.479", "O4–Ti1 2.049 → 2.176", "Hf1–O1 2.159 → 2.039", "O1–Ti1 1.800 → 1.919", "Zr1–O3 2.357 → 2.257"], "columns": "atom | place at x = 0, in Å from the defect's middle | move to x = 1, in Å | moments at x = 0 and 1, in μB | Bader charges likewise", "nearest_atoms": ["La1 | -0.16 1.24 -1.30 | 0.00 -0.03 0.04 | 0.00 0.01 | 2.19 2.19", "O1 | -0.89 0.12 0.76 | -0.01 0.14 0.05 | 0.00 0.00 | -1.25 -1.35", "O2 | 0.60 -0.35 2.95 | 0.02 0.02 0.11 | 0.00 0.01 | -1.31 -1.35", "O3 | -1.24 -2.28 2.35 | -0.10 -0.02 0.06 | 0.00 0.01 | -1.36 -1.38", "O4 | 1.69 -0.24 0.39 | 0.04 0.03 -0.09 | 0.00 0.02 | -1.36 -1.39", "O5 | 1.04 -2.61 -0.04 | 0.09 -0.09 -0.05 | 0.00 0.01 | -1.37 -1.39", "O6 | 1.35 -2.66 2.45 | -0.03 -0.01 -0.02 | 0.00 0.00 | -1.37 -1.38", "O7 | 0.70 -0.55 -2.27 | 0.02 0.01 -0.03 | 0.00 0.00 | -1.35 -1.36", "O8 | 1.24 2.50 0.02 | 0.00 0.02 0.00 | 0.00 0.00 | -1.38 -1.38", "O9 | -2.14 0.26 -2.19 | 0.00 0.00 0.00 | 0.00 0.00 | -1.36 -1.36", "O10 | -1.40 2.81 -2.69 | 0.00 -0.01 0.00 | 0.00 0.00 | -1.39 -1.40", "O11 | -1.58 2.71 0.02 | 0.00 0.05 -0.01 | 0.00 0.00 | -1.38 -1.38", "Hf1 | -2.61 1.33 1.24 | 0.03 0.00 0.00 | 0.00 0.00 | 2.77 2.75", "Zr1 | -2.91 -1.32 3.71 | 0.00 -0.01 0.00 | 0.00 0.00 | 2.73 2.72"]}, "curves_in_HSE06": {"columns": "x | Q in u½Å | the cell's energy in eV above its own minimum, of La_Zr–Ti_Hf(-1) | of La_Zr–Ti_Hf(-2). Brackets mark a point that the curve leaves out, as one charge's electrons are changing their state there or before it, and a dash one that wasn't obtained.", "points": ["-1.58 | -2.99 | 2.627 | –", "-1.20 | -2.26 | 1.422 | –", "-0.81 | -1.53 | 0.619 | (2.441)", "-0.41 | -0.78 | 0.153 | 1.624", "0.00 | 0.00 | 0.000 | 0.807", "0.25 | 0.47 | 0.052 | 0.450", "0.50 | 0.94 | 0.202 | 0.198", "0.75 | 1.41 | 0.442 | 0.049", "1.00 | 1.89 | 0.768 | 0.000", "1.42 | 2.68 | 1.496 | 0.136", "1.89 | 3.56 | 2.550 | 0.595", "2.37 | 4.47 | 3.893 | 1.397", "2.88 | 5.43 | 5.582 | 2.600"]}, "host_crystal": {"primitive_cell_Å": ["0.0000 5.0511 0.0000", "-0.0077 0.0000 5.0781", "5.2654 0.0000 -0.0080"], "supercell_matrix": [[-2, 1, -1], [1, -2, -1], [-1, -2, 1]], "nearest_image_Å": 12.5, "means_over_directions_in_r²SCAN": {"optical_permittivity": 4.88, "static_permittivity": 23.6, "mean_longitudinal_optical_phonon_meV": 83}, "masses_of_one_band_and_valley_in_HSE06": {"electron": {"density_of_states": 1.8, "harmonic_mean": 1.8}, "hole": {"density_of_states": 2.5, "harmonic_mean": 1.7}}}, "run_times": ["HSE06 relaxation and search for lower electronic states in our DFT code, 3 runs (144 atoms): 29 to 50 s each on one H100.", "HSE06 in our DFT code: both charges' relaxations, the points of both curves, and the searches for lower electronic states (144 atoms): 262 s on one H100.", "HSE06 relaxation of the perfect supercell, and band edges in the primitive cell, in our DFT code (144 atoms): 24 s on one H200.", "HSE06 electron–phonon couplings with the band edges in our DFT code (144 atoms): 164 s on one H100.", "DD-r²SCAN in our DFT code: both charges' relaxations, the points of both curves, and the searches for lower electronic states (144 atoms): 352 s on one H100.", "DD-r²SCAN relaxation of the perfect supercell, and band edges in the primitive cell, in our DFT code (144 atoms): 24 s on one H200.", "HISS in our DFT code: both charges' relaxations, the points of both curves, and the searches for lower electronic states (144 atoms): 367 s on one H100.", "HISS relaxation of the perfect supercell, and band edges in the primitive cell, in our DFT code (144 atoms): 34 s on one H200.", "r²SCAN in our DFT code: both charges' relaxations, the points of both curves, and the searches for lower electronic states (144 atoms): 1,201 s on 32 vCPUs (AMD EPYC 9755).", "r²SCAN relaxation of the perfect supercell, and band edges in the primitive cell, in our DFT code (144 atoms): 17 s on 32 vCPUs (AMD EPYC)."]}